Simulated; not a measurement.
{"formula": "CsHf2(PO4)3", "space_group": "R-3c", "property": "electric field gradients and quadrupole couplings", "method": {"name": "r²SCAN", "program": "dft", "known_error": "In our tests on 74 crystals, 83 quadrupole couplings of various elements lay typically 10% from the measured ones, and within 25% four times in five, though small ones can be far off."}, "notes": ["The gradients are for atoms at rest. Vzz is the tensor's principal value of largest size. A coupling is the size of eQVzz/h, for the isotope's tabulated quadrupole moment Q (Stone, IAEA, INDC(NDS)-0833, 2021). A site's number counts its element's sites in the structure's order.", "Spin–orbit coupling is left out, which can move the gradients at and beside Hf. In our tests it moved some heavy elements' by next to nothing, and Bi's in Bi₂Se₃ by over half.", "The remaining notes are on the crystal's structure and ground state.", "The gap in r²SCAN is typically 20 to 30% too narrow, by our tests."], "values": {"sites": {"Cs": {"Vzz_1e21_V_per_m2": -11.6, "asymmetry": 0.0, "isotope": "133Cs", "quadrupole_coupling_size_MHz": 0.965, "highest_NQR_line_MHz": 0.207}, "Hf": {"Vzz_1e21_V_per_m2": -7.71, "asymmetry": 0.0, "isotope": "177Hf", "quadrupole_coupling_size_MHz": 628, "highest_NQR_line_MHz": 135}, "P": {"Vzz_1e21_V_per_m2": -0.84, "asymmetry": 0.67}, "O1": {"Vzz_1e21_V_per_m2": 9.7, "asymmetry": 0.05, "Vzz_axis": "towards a neighbouring P", "isotope": "17O", "quadrupole_coupling_size_MHz": 6.01, "highest_NQR_line_MHz": 1.8}, "O2": {"Vzz_1e21_V_per_m2": 9.29, "asymmetry": 0.08, "Vzz_axis": "towards a neighbouring P", "isotope": "17O", "quadrupole_coupling_size_MHz": 5.75, "highest_NQR_line_MHz": 1.72}}}, "structure": {"cell": {"a": 8.573, "c": 24.964}, "sites": [["Cs", "6b", 0, 0, 0], ["Hf", "12c", 0, 0, 0.1532], ["P", "18e", 0.2823, 0, 0.25], ["O", "36f", 0.0261, 0.2044, 0.8963], ["O", "36f", 0.0682, 0.2177, 0.203]], "relaxed_in": "r²SCAN", "starting_structure": "a calculated one from the Materials Cloud three-dimensional crystals database, as copied in the data set Massive Atomic Diversity"}, "ground_state": {"method": "r²SCAN", "program": "dft", "energy_above_hull_meV_per_atom": 0, "magnetic_order": "none"}, "notes_on_the_results": {"notes": ["By Löwdin's projections, O1's p orbital along the axis of Vzz holds 1.55 electrons, and the two across it 1.77 each on average; O2's p orbital along the axis of Vzz holds 1.55 electrons, and the two across it 1.77 each on average. These counts move charge from anions to cations, so they compare only between sites with like neighbours, and to about 0.03 electron. In our tests such counts followed large changes of a gradient, but not always those of about 10%."]}, "run_times": {"this_property": ["r²SCAN single point with electric field gradients (36 atoms, 108 k-points): 11 s on 16 vCPUs (AMD EPYC).", "r²SCAN single point (36 atoms, 108 k-points): 19 s on 16 vCPUs (AMD EPYC).", "Together these used 8.0 vCPU-minutes."]}}